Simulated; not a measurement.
{"material": "amorphous SiO₂/largely crystalline HfO₂ with an oxide layer of 75% Ac and 25% Eu", "family": "dipole layers between amorphous silica and largely crystalline hafnia", "design": {"dopant": "Eu", "codopant": "Ac", "share": 75}, "added_cations_1e14_per_cm2": {"Ac": 5.44, "Eu": 1.81}, "method": "Learned potentials made this structure. NEP89 quenched the two films, and PET-MAD relaxed them, and then, with every mass set to 25 u, melted the middle of the stack at 5000 K, held it at 3200 K for 4.5 ps, cooled it to 1400 K in 9 ps and then to 100 K, and relaxed it. r²SCAN in VASP at 420 eV (PAW, Γ point, dipole correction) then relaxed it for up to 12 steps, towards 0.12 eV/Å. Atoms tagged 0 stayed where the potentials put them, and those tagged 2 moved as one body. A threshold shift is the vacuum step of a blank, which is the same stack with a layer of HfO₂, less this stack's. The learned potential is poor for open 4f shells, so it melted Y in place of Eu, and only the DFT relaxation tells the two apart. There Eu is trivalent, with its 4f electrons held in the core, so their levels are left out of the gap. Our DFT code has no PAW file of Eu, Gd or Yb with 4f in the core, so VASP calculated these cells. The undoped ones are our DFT code's.", "check_against_measurements": "This method missed its check: for six elements, differences between mean shifts were 0.32 V off, where 0.25 was allowed and predicting no change gives 0.44. That supports a large change's direction, and not its size. The other quantities are unchecked. No measured shift was compared for Ac. No measured shift was compared for Eu.", "limits": "There is no silicon channel, gate metal or fixed charge, and the layer was put at the interface by hand. The potentials have no explicit long-range electrostatics. PET-MAD's energies favour large dipoles more than r²SCAN's do, so it probably exaggerates differences between layers. The slab's free faces can set its gap. The melt's height is fixed by an assumed volume for each oxide, which the added thickness mostly repeats.", "note": "This is one small glass. Its step scatters from glass to glass by 0.6 to 1.2 V, depending on the layer, so only the mean of many is a prediction. A state's shares are of its weight inside VASP's PAW spheres, and another division would give other shares.", "zero_of_the_shifts": "The blank only adds HfO₂ to HfO₂, which should shift nothing, yet its vacuum step lies 0.26 ± 0.05 V from that of the stack with no layer, for an unknown cause. So the zero of these shifts is unsure by about that much, and those from the blank were mostly more negative than the measured ones.", "threshold_shift_of_all_cells_V": {"mean": -0.591, "standard_error": 0.068, "cells": 127, "mean_from_the_stack_with_no_layer": -0.326}, "r2SCAN": {"vacuum_step_hafnia_less_silica_eV": -0.571, "slab_gap_eV": 3.8, "highest_filled_state_shares": {"Si": 0.0, "O": 0.88, "Hf": 0.06, "Ac": 0.03, "Eu": 0.03}, "lowest_empty_state_shares": {"Si": 0.34, "O": 0.62, "Hf": 0.0, "Ac": 0.03, "Eu": 0.0}, "threshold_shift_V": -1.451, "largest_force_left_eV_per_angstrom": 0.088, "dopants": {"Ac": {"effective_coordination_number": 6.57, "oxygen_bond_angstrom": 2.604, "share_of_its_oxygens_on_Si": 0.42, "share_of_its_oxygens_on_Hf": 0.58}, "Eu": {"effective_coordination_number": 6.15, "oxygen_bond_angstrom": 2.374, "share_of_its_oxygens_on_Si": 0.33, "share_of_its_oxygens_on_Hf": 0.75}}, "Si_O_Si_bridges": 40, "oxygens_on_one_Si": 15, "O_O_bonds": 0}, "structure_from_the_learned_potentials": {"cell_angstrom": [10.5, 10.5, 30.0], "elements": "Si O Si O Si O Si Si O O O Si O Si O O O Si O O O O Si O Si O O O O Si O O O O O O Si Si Si Si Si O O O O O Si O O O O O O O O O Si O O O Si Si O O O Si O Si O O Si Si O O Hf Hf O O Hf O Hf O O O O Hf Hf O Hf O Hf O O Hf O O O O O Hf O Hf O O O O Hf O O O O Hf O O Hf O O Hf Hf O O Hf O Hf Hf O Hf O O O Hf O O O Hf O O O O O O Hf Hf O Ac Eu Ac Ac O O O O O Ac Eu Ac O O O O Ac O O O", "tags": "01010000111111011111110110011001001011101000011110000010000101001101001012122112212112211222111221112121111122121111221112221212122122122212122211111111111111111111", "positions_angstrom": [[3.743, 9.258, 7.379], [4.451, 1.029, 16.483], [0.996, 9.025, 6.538], [8.737, 3.829, 16.395], [5.669, 6.847, 7.545], [3.729, 0.395, 7.593], [1.188, 6.043, 6.218], [9.689, 3.949, 5.987], [6.584, 10.067, 11.838], [3.719, 3.651, 13.227], [9.415, 4.381, 12.181], [8.73, 1.402, 9.417], [5.354, 3.276, 11.23], [2.677, 3.924, 14.48], [6.398, 7.084, 8.97], [9.222, 9.107, 15.229], [7.655, 0.498, 14.024], [8.912, 5.942, 12.356], [0.322, 4.517, 9.971], [8.839, 0.35, 10.614], [8.596, 6.076, 13.913], [0.586, 2.474, 11.796], [3.985, 4.706, 6.34], [8.918, 9.192, 12.618], [6.172, 0.156, 13.351], [5.349, 4.508, 5.414], [6.988, 3.467, 7.248], [8.906, 2.82, 10.16], [5.369, 1.568, 13.158], [10.188, 5.199, 8.653], [9.614, 4.097, 7.614], [10.319, 0.585, 13.736], [8.946, 6.193, 8.937], [3.477, 3.138, 6.578], [2.019, 2.402, 14.739], [4.702, 2.614, 8.66], [5.722, 1.244, 17.462], [9.051, 10.114, 13.989], [4.492, 2.386, 10.236], [4.295, 1.884, 7.275], [10.131, 3.478, 11.005], [2.595, 9.152, 6.23], [4.532, 5.652, 7.59], [8.241, 4.316, 5.282], [0.747, 9.041, 8.148], [3.418, 1.398, 10.743], [5.27, 3.192, 12.96], [8.137, 8.475, 10.18], [1.649, 8.354, 12.944], [8.18, 1.117, 6.243], [0.695, 7.567, 5.871], [9.844, 1.242, 8.253], [0.072, 10.287, 6.05], [0.232, 5.026, 5.401], [1.571, 7.165, 10.228], [2.716, 5.594, 5.815], [6.854, 4.629, 6.096], [5.634, 1.477, 6.463], [7.288, 1.22, 8.654], [3.321, 3.324, 18.598], [9.772, 1.103, 6.601], [8.061, 9.622, 11.306], [5.046, 8.304, 7.043], [3.22, 8.6, 8.772], [7.723, 6.19, 11.261], [7.786, 6.942, 9.808], [6.85, 6.189, 6.606], [1.702, 8.561, 9.364], [0.929, 5.877, 7.829], [10.278, 2.436, 5.803], [0.955, 7.886, 11.588], [7.044, 1.832, 7.158], [3.045, 9.909, 18.232], [3.038, 3.017, 22.706], [2.954, 5.131, 17.564], [1.789, 6.509, 24.292], [5.893, 4.764, 24.716], [4.802, 8.646, 20.373], [3.371, 10.11, 20.184], [0.643, 4.76, 24.718], [1.79, 3.011, 24.292], [4.206, 1.275, 21.078], [8.288, 3.011, 22.706], [6.382, 6.089, 20.261], [1.313, 6.431, 17.035], [9.701, 8.259, 23.188], [7.04, 3.012, 24.292], [5.235, 5.396, 17.99], [2.98, 2.989, 20.565], [0.645, 8.26, 24.712], [4.452, 8.263, 23.188], [5.567, 10.013, 22.902], [5.377, 0.467, 18.853], [5.533, 7.371, 18.789], [7.137, 2.59, 20.202], [0.645, 1.262, 24.715], [8.287, 6.514, 22.705], [9.587, 1.187, 21.102], [1.771, 8.698, 20.266], [6.045, 4.215, 19.433], [3.086, 4.765, 24.664], [8.395, 6.587, 20.395], [0.315, 6.508, 22.902], [2.654, 6.384, 19.284], [10.049, 1.452, 16.347], [3.88, 7.482, 17.46], [0.045, 10.018, 20.049], [9.625, 8.346, 21.05], [0.318, 3.012, 22.902], [3.036, 10.011, 22.704], [1.682, 0.974, 19.962], [9.702, 4.76, 23.189], [1.619, 4.429, 20.84], [7.509, 8.173, 19.329], [8.575, 1.945, 17.485], [6.347, 2.768, 17.694], [8.337, 1.265, 24.664], [1.788, 10.01, 24.289], [1.955, 8.151, 18.016], [9.825, 2.954, 18.76], [9.062, 6.54, 16.716], [9.702, 1.262, 23.188], [5.894, 1.262, 24.717], [7.038, 6.512, 24.291], [8.99, 3.064, 20.552], [3.087, 8.262, 24.662], [1.366, 6.344, 20.731], [3.086, 1.263, 24.657], [8.832, 0.262, 18.856], [8.334, 4.763, 24.66], [4.452, 4.763, 23.189], [9.463, 4.898, 21.198], [8.337, 8.262, 24.664], [8.286, 10.013, 22.707], [9.973, 5.07, 17.775], [5.566, 3.012, 22.904], [3.037, 6.512, 22.705], [5.895, 8.264, 24.715], [4.559, 4.213, 20.852], [0.313, 10.011, 22.902], [6.342, 8.001, 16.988], [4.454, 1.262, 23.186], [7.04, 10.012, 24.293], [5.566, 6.514, 22.901], [10.08, 3.035, 14.413], [8.394, 8.962, 17.327], [0.497, 7.278, 14.925], [6.968, 10.495, 20.535], [10.348, 6.377, 19.384], [1.187, 4.007, 17.24], [8.137, 4.928, 19.001], [3.545, 4.557, 15.709], [6.334, 4.024, 13.786], [1.924, 1.564, 17.221], [4.353, 9.252, 16.132], [1.924, 0.616, 12.57], [7.116, 0.512, 16.889], [0.137, 9.141, 18.216], [2.121, 8.895, 15.994], [5.232, 9.658, 14.156], [6.99, 5.456, 15.73], [1.364, 4.836, 14.176], [1.109, 9.397, 10.707], [10.197, 6.926, 11.996]]}, "structure_after_r2SCAN": {"cell_angstrom": [10.5, 10.5, 30.0], "elements": "Si O Si O Si O Si Si O O O Si O Si O O O Si O O O O Si O Si O O O O Si O O O O O O Si Si Si Si Si O O O O O Si O O O O O O O O O Si O O O Si Si O O O Si O Si O O Si Si O O Hf Hf O O Hf O Hf O O O O Hf Hf O Hf O Hf O O Hf O O O O O Hf O Hf O O O O Hf O O O O Hf O O Hf O O Hf Hf O O Hf O Hf Hf O Hf O O O Hf O O O Hf O O O O O O Hf Hf O Ac Eu Ac Ac O O O O O Ac Eu Ac O O O O Ac O O O", "tags": "01010000111111011111110110011001001011101000011110000010000101001101001012122112212112211222111221112121111122121111221112221212122122122212122211111111111111111111", "positions_angstrom": [[3.743, 9.258, 7.379], [4.385, 1.006, 16.419], [0.996, 9.025, 6.538], [8.703, 3.77, 16.388], [5.669, 6.847, 7.545], [3.729, 0.395, 7.593], [1.188, 6.043, 6.218], [9.689, 3.949, 5.987], [6.569, 10.024, 11.769], [3.68, 3.525, 13.206], [9.378, 4.376, 12.133], [8.728, 1.404, 9.422], [5.335, 3.23, 11.24], [2.631, 3.832, 14.45], [6.398, 7.084, 8.97], [9.238, 9.059, 15.145], [7.651, 0.443, 13.954], [8.894, 5.933, 12.347], [0.336, 4.505, 9.948], [8.836, 0.352, 10.605], [8.599, 6.043, 13.904], [0.583, 2.472, 11.779], [3.985, 4.706, 6.34], [8.9, 9.135, 12.557], [6.17, 0.077, 13.301], [5.349, 4.508, 5.414], [6.988, 3.467, 7.248], [8.91, 2.831, 10.129], [5.336, 1.474, 13.121], [10.188, 5.199, 8.653], [9.614, 4.097, 7.614], [10.301, 0.554, 13.649], [8.946, 6.193, 8.937], [3.477, 3.138, 6.578], [1.97, 2.316, 14.711], [4.702, 2.614, 8.66], [5.649, 1.219, 17.407], [9.054, 10.07, 13.92], [4.478, 2.361, 10.234], [4.295, 1.884, 7.275], [10.139, 3.475, 10.995], [2.595, 9.152, 6.23], [4.532, 5.652, 7.59], [8.241, 4.316, 5.282], [0.747, 9.041, 8.148], [3.409, 1.338, 10.67], [5.246, 3.106, 12.965], [8.155, 8.493, 10.094], [1.66, 8.335, 12.917], [8.18, 1.117, 6.243], [0.695, 7.567, 5.871], [9.844, 1.242, 8.253], [0.072, 10.287, 6.05], [0.232, 5.026, 5.401], [1.574, 7.155, 10.213], [2.716, 5.594, 5.815], [6.854, 4.629, 6.096], [5.634, 1.477, 6.463], [7.288, 1.22, 8.654], [3.201, 3.205, 18.549], [9.772, 1.103, 6.601], [8.057, 9.604, 11.259], [5.046, 8.304, 7.043], [3.22, 8.6, 8.772], [7.703, 6.227, 11.258], [7.79, 6.952, 9.803], [6.85, 6.189, 6.606], [1.698, 8.563, 9.375], [0.929, 5.877, 7.829], [10.278, 2.436, 5.803], [0.946, 7.872, 11.578], [7.044, 1.832, 7.158], [2.996, 9.842, 18.183], [2.981, 2.92, 22.631], [2.874, 5.001, 17.527], [1.732, 6.412, 24.217], [5.836, 4.667, 24.641], [4.751, 8.556, 20.34], [3.337, 10.034, 20.109], [0.586, 4.663, 24.644], [1.733, 2.914, 24.217], [4.156, 1.19, 21.03], [8.231, 2.914, 22.631], [6.356, 5.983, 20.255], [1.282, 6.34, 17.016], [9.644, 8.162, 23.113], [6.983, 2.915, 24.218], [5.153, 5.305, 17.991], [2.936, 2.896, 20.504], [0.588, 8.163, 24.637], [4.395, 8.166, 23.113], [5.51, 9.916, 22.828], [5.298, 0.413, 18.787], [5.496, 7.259, 18.786], [7.168, 2.525, 20.077], [0.588, 1.165, 24.64], [8.23, 6.418, 22.63], [9.586, 1.082, 21.061], [1.751, 8.596, 20.213], [6.041, 4.149, 19.389], [3.029, 4.668, 24.589], [8.359, 6.498, 20.316], [0.258, 6.411, 22.828], [2.589, 6.237, 19.232], [9.912, 1.349, 16.307], [3.857, 7.44, 17.542], [0.023, 9.924, 20.011], [9.584, 8.257, 20.989], [0.261, 2.915, 22.827], [2.979, 9.914, 22.629], [1.65, 0.873, 19.938], [9.645, 4.663, 23.114], [1.575, 4.333, 20.835], [7.44, 8.082, 19.316], [8.504, 1.908, 17.463], [6.267, 2.744, 17.637], [8.28, 1.168, 24.589], [1.732, 9.913, 24.214], [1.93, 8.06, 17.966], [9.786, 2.908, 18.716], [9.081, 6.514, 16.668], [9.646, 1.165, 23.113], [5.837, 1.165, 24.642], [6.981, 6.415, 24.216], [9.007, 2.934, 20.512], [3.03, 8.165, 24.588], [1.343, 6.246, 20.682], [3.029, 1.166, 24.582], [8.803, 0.202, 18.829], [8.277, 4.666, 24.586], [4.395, 4.666, 23.114], [9.369, 4.786, 21.132], [8.28, 8.165, 24.589], [8.229, 9.916, 22.632], [9.948, 5.025, 17.709], [5.509, 2.915, 22.829], [2.98, 6.415, 22.63], [5.838, 8.168, 24.64], [4.523, 4.105, 20.779], [0.256, 9.914, 22.827], [6.313, 7.851, 16.969], [4.397, 1.165, 23.112], [6.983, 9.915, 24.218], [5.509, 6.417, 22.826], [10.005, 2.983, 14.367], [8.389, 8.908, 17.253], [0.476, 7.182, 14.861], [6.916, 10.371, 20.461], [10.322, 6.273, 19.356], [1.124, 3.922, 17.15], [8.066, 4.96, 18.849], [3.493, 4.492, 15.671], [6.308, 3.935, 13.789], [1.816, 1.44, 17.208], [4.361, 9.19, 16.141], [1.987, 0.614, 12.609], [7.043, 0.479, 16.851], [0.156, 9.128, 18.179], [2.114, 8.765, 15.98], [5.27, 9.544, 14.103], [6.927, 5.394, 15.78], [1.34, 4.756, 14.096], [1.086, 9.384, 10.692], [10.19, 6.896, 11.951]]}, "run_times": ["melt and quench of 2 cells with the learned potential PET-MAD, 64 runs (164 atoms): 3,180 to 7,196 s each on 4 vCPUs (AMD EPYC).", "r²SCAN relaxation in VASP, 128 runs (164 atoms): 1,221 to 12,076 s each on 16 vCPUs (AMD EPYC, Intel Xeon).", "HSE06 single point in VASP, 4 runs (164 atoms): 1,514 to 2,201 s each on 16 vCPUs (AMD EPYC)."]}